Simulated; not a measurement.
{"formula": "CsV3O6(SeO3)2", "space_group": "P6_3", "property": "orbital make-up of the electronic states", "method": {"name": "r²SCAN, with Löwdin's projections of the states", "program": "our DFT code", "known_error": "In our tests on 61 crystals, our DFT code and VASP agreed within 0.05 eV on a centre and 1 point on a share nine times in ten, but another choice of orbitals often changes a share by 10 to 60% of itself, and typically moves a centre by 0.1 eV, or by 0.3 for an early metal's d and 0.7 for a metal's p."}, "notes": ["Our DFT code projects the states on free atoms' orbitals, made orthogonal by Löwdin's method, and our own script averages over energy, so counts and shares are approximate.", "A shell's centre is the mean energy of the middle 80% of its filled states, over all its element's atoms, and its marks are the means around their 10% and 90% points. Its count includes its share of the bonds, so a formally empty shell has one too.", "What a shell has below the lowest energy that is counted, as in the 2s bands of N, O and F, is left out, so its count can be short.", "Energies are from the valence-band top, and states are counted down to −12 eV, or −17 for Cs 5p. A shell may have gaps between its marks, so its centre is a mean and needn't be a level. Weight in a distant band can pull a mark far out, and the centre too.", "The shares of the highest filled and the lowest empty state are means over any states that are degenerate with them. Those within 0.3 eV can differ, since a flatter band nearby can outweigh that state.", "The rest of the states lies in shells that aren't named, such as most elements' outer s, or in no orbital, as between the atoms. Most metals' empty p shells aren't projected on, so their neighbours' counts and shares take in part of that weight.", "The empty d shell of Cs isn't projected on, so the other atoms' shares take in part of that weight.", "These states are calculated without spin–orbit coupling, which would split Cs 5p and Se 4p.", "The remaining notes are on the crystal's structure and ground state.", "In a chromate or an alkali metal's vanadate, the gap in r²SCAN can be too wide, as four were by 15 to 23% in our tests."], "values": {"filled_shells": {"Cs 5p": {"electrons_per_atom": 6.0, "centre_eV": -5.81, "lower_mark_eV": -6.1, "upper_mark_eV": -4.5}, "V 3d": {"electrons_per_atom": 2.9, "centre_eV": -3.18, "lower_mark_eV": -5.3, "upper_mark_eV": -1.4}, "Se 4p": {"electrons_per_atom": 2.1, "centre_eV": -4.83, "lower_mark_eV": -6.4, "upper_mark_eV": -1.6}, "O 2p": {"electrons_per_atom": 4.8, "centre_eV": -2.55, "lower_mark_eV": -5.6, "upper_mark_eV": -0.7}}, "shares_within_0.3_eV_of_the_valence_band_top_percent": {"O 2p": 98, "V 3d": 1, "the rest": 1}, "shares_within_0.3_eV_of_the_conduction_band_bottom_percent": {"V 3d": 71, "O 2p": 23, "Se 4p": 2, "the rest": 3}, "shares_of_the_highest_filled_state_percent": {"O 2p": 97, "V 3d": 1, "the rest": 1}, "shares_of_the_lowest_empty_state_percent": {"V 3d": 74, "O 2p": 21, "Se 4p": 2, "the rest": 3}}, "structure": {"cell": {"a": 7.124, "c": 11.732}, "sites": [["Cs", "2b", "1/3", "2/3", -0.0063], ["V", "6c", 0.1225, 0.3331, 0.3115], ["Se", "2a", 0, 0, 0.0942], ["Se", "2b", "1/3", "2/3", 0.5323], ["O", "6c", 0.0819, 0.5377, 0.2856], ["O", "6c", 0.1164, 0.8663, 0.1572], ["O", "6c", 0.121, 0.8704, 0.8426], ["O", "6c", 0.1995, 0.7834, 0.471]], "relaxed_in": "r²SCAN", "starting_structure": "a measured one from the Crystallography Open Database"}, "ground_state": {"method": "r²SCAN", "program": "our DFT code", "energy_above_hull_meV_per_atom": 0, "magnetic_order": "none"}, "notes_on_the_results": {"notes": ["The highest energy at which Cs 5p holds most of the states is −5.82 eV, with no empty range between that and the next filled states."]}, "run_times": {"this_property": ["Our DFT code, r²SCAN single point with density of states (36 atoms, 48 k-points, 405-point k-mesh for the density of states): 85 s on 16 vCPUs (AMD EPYC)."]}}